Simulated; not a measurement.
{"formula": "MgAl2TiO6", "space_group": "R3", "property": "point defect", "of": {"defect": "Ti vacancy"}, "method": {"name": "r²SCAN supercell at one k-point, searched from several starting structures in PBEsol, corrected for its size, and set against HSE06's band edges", "program": "VASP 6.6.1, with our DFT code for the band edges and the permittivity, and pydefect 0.10.1 for the correction", "known_error": "This sort of defect wasn't checked systematically, but donors' levels deeper than 0.1 eV were 0.4 eV from measured ones on average, and anion vacancies' 0.6 eV, and localised holes were up to 0.8 eV too deep; formation energies were 0.5 eV off for Schottky and Frenkel pairs, nearly all in halides, and a like calculation of neutral oxygen vacancies was 0.8 eV off."}, "notes": ["Charges from +4 to −4 were calculated, in a supercell of 80 atoms whose images lie 9.8 Å apart. There, at one mean-value k-point, away from Γ, VASP relaxed 66 defect structures with PBEsol, and then, with r²SCAN, the best at each charge that the defect held. A relaxation stops, often at its first step in the second functional, once it is predicted to gain under 4 meV more in the first or 8 meV in the second, and that gain is counted. One that runs out of steps may have up to 50 meV left. The size correction (after Kumagai and Oba) uses a static permittivity of 13.8 to 15.0 by axis.", "The remaining notes are on the crystal's structure and ground state.", "In a wide-gap oxide of Ti, V, Nb, Ta, Mo or W, the gap in r²SCAN is typically 0 to 15% below the measured edge of absorption, by our tests."], "caution": "Some of these results are doubtful; see the notes after them.", "values": {"host_band_gap_eV": 5.24, "stable_charges": null, "transition_levels": [{"charges": "-2/-3", "above_valence_band_eV": null, "below_conduction_band_eV": null}, {"charges": "-3/-4", "above_valence_band_eV": 3.39, "below_conduction_band_eV": 1.85, "kind": "hole localised at the defect"}], "formation_energy_with_fermi_level_at_valence_band_top_eV": {"0": 7.44, "-2": null, "-3": 13.31, "-4": 16.7}, "formation_energy_with_fermi_level_in_mid_gap_eV": 5.45, "growth_for_these_energies": {"favours_the_defect": "most", "chemical_potentials_from_elements_at_0_K_eV": {"Ti": -7.78}, "in_equilibrium_with": ["the phases into which the crystal would decompose, in its place", "O₂ gas at 1000 K and 1 bar", "solid Al₂O₃ from the Materials Project", "solid MgAl₂O₄ from the Materials Project", "solid MgTi₂O₅ from the Materials Project"]}, "opposite_growth": {"chemical_potentials_from_elements_at_0_K_eV": {"Ti": -2.38}, "in_equilibrium_with": ["the phases into which the crystal would decompose, in its place", "solid Al₂O₃ from the Materials Project", "solid MgAl₂O₄ from the Materials Project", "solid MgTi₂O₅ from the Materials Project", "solid Mg₁₁Ti₂₅O₆₀ from the Materials Project"], "adds_to_formation_energy_eV": 5.4}, "unpaired_electrons": {"-3": 1, "-4": 0}, "capture_of_a_carrier": {"charge_before": -3, "captures": "electron", "zero_phonon_line_eV": 1.85, "relaxation_energy_eV": 1.18, "mean_phonon_energy_meV": 70, "huang_rhys_factor": 16.9, "classical_barrier_to_nonradiative_capture_eV": 0.1, "emission_peak_if_radiative_eV": null, "emission_width_at_300_K_eV": null}}, "structure": {"cell": {"a": 4.918, "c": 13.263}, "sites": [["Mg", "3a", 0, 0, 0], ["Al", "3a", 0, 0, 0.2132], ["Al", "3a", 0, 0, 0.7088], ["Ti", "3a", 0, 0, 0.5036], ["O", "9b", 0.03, 0.3474, 0.7814], ["O", "9b", 0.0552, 0.7004, 0.2782]], "relaxed_in": "r²SCAN", "starting_structure": "a calculated one from the Alexandria database"}, "ground_state": {"method": "r²SCAN", "program": "our DFT code", "energy_above_hull_meV_per_atom": 46, "magnetic_order": "none"}, "notes_on_the_results": {"notes": ["Aligned by the mean electrostatic potential, HSE06's valence-band top lies 0.80 eV below r²SCAN's, and its conduction-band bottom 0.55 eV above r²SCAN's, whose gap is 3.89 eV with the supercell's settings. Unless it is said below, a deep level stays put while those edges move, so its depth changes by that edge's shift.", "At the level (−3/−4) the hole is localised on a single O (one with 2 Al and 1 Mg neighbours). Its energy is taken from the orbital that it empties, in the distorted cell with that orbital filled, since r²SCAN would spread it out, and moves with the valence-band top from r²SCAN to HSE06.", "At a charge of −4, its 6 nearest O (at first 1.90 to 2.04 Å away) move about 0.2 Å outwards. At a charge of 0, one O atom nearby moves 1.8 Å, into the empty site, and then has 2 O at 1.43 to 1.50 Å. At a charge of −3 the defect has the localised hole. 81% of its orbital is on one O, with 6% on another O nearby. The first O's 2 bonds to Al, of 1.76 to 1.80 Å, lengthen by 0.13 Å, and its bond to Mg, of 1.99 Å, lengthens by 0.08 Å.", "These energies put the crystal 46 meV per atom above its competing phases of other formulas, so it is taken as level with them, which narrows the chemical potentials' range or fixes them.", "At a charge of −3 the defect can capture an electron from the conduction-band bottom, which frees 1.85 eV. The atoms then move, by 1.6 amu^½ Å in mass-weighted distance, and give 1.18 eV to phonons, so the emission peaks at 0.67 eV. Of that relaxation, 0.37 eV is the correction for the cell's size, mostly for the ions' polarisation beyond it. The motion and its forces are only those within the cell. By the forces that set off that motion, the phonons' mean energy is 70 meV, and so the Huang–Rhys factor is 17. That makes the band 0.67 eV wide at half its height in the cold, and 0.72 eV at 300 K. The two states' parabolas cross 0.10 eV up, which is the classical barrier to capture without light. Any error in HSE06's gap passes into these energies. Stiff modes rule the phonons' mean energy, so the Huang–Rhys factor is a lower bound. By these energies so much of what the capture frees goes to phonons that it would hardly give light, so its peak and width are only for information. The electron is taken from its band's edge, though by this method it first traps itself in this crystal, by 0.86 eV, which would lower the zero-phonon line by as much. In our tests in GaN, this method's emission peaks were 0.15 to 0.9 eV too low.", "At a charge of −2 or above, the vacancy's holes can bond the anions around it in many ways. So further starting structures brought those anions together, or moved one towards the empty site. The most promising new structures, if any, were also relaxed in r²SCAN, and count where it finds them clearly lower. A still lower one isn't ruled out. At a charge of +1, r²SCAN's own state would be stable. It is left out, since this method can't put a further hole's energy on the same footing as the trapped first one's, so the defect may well turn positive.", "These further numbers aren't settled. States at a charge of +3, +1, −1 and −2 aren't counted, since this method can't put a further, loosely held hole on the same footing as the trapped first one. If they are counted, then by r²SCAN's own states, at +4, +3, +2, +1, 0, −1, −2, −3 and −4, without the trapped one, (+3/+1) lies 0.80 eV above the valence-band top, (+1/0) lies 1.48 eV above the valence-band top, (0/−1) lies 1.87 eV above the valence-band top, (−1/−2) lies 2.03 eV above the valence-band top and (−2/−3) lies 2.54 eV above the valence-band top.", "With the Fermi level at the conduction-band bottom, Al on Ti's site and a distant vacancy of Al together cost 3.3 eV less, so there this vacancy may turn into such a pair. By this method a hole also traps itself in the perfect crystal, by 0.71 eV, so no more than the rest of its depth binds it to the defect. Whether a charge more positive than −2 is stable isn't known, since that turns on an energy that this method can't give.", "These numbers aren't settled, and are only for information. The charges that came out stable are 0, −3 and −4. With the Fermi level at the valence-band top, the formation energy came out at 13.06 eV or less at a charge of −2. A bound isn't a run's energy, but that of the next charge with a weakly bound carrier added. Counted from the valence-band top, the runs put the level (0/−3) at 1.96 eV.", "O₂ is taken as no richer than at 1000 K and 1 bar, and all else is at 0 K. With the Fermi level less than 1.07 eV below the conduction-band bottom its energy is below zero, so it would form until it had pushed the Fermi level back.", "The size correction reaches 3.7 eV, so the energy at a charge of −4 is less sure. Only the nearest neighbours are listed, so longer bonds may be left out. In such a compound of Ti, HSE06's gap may be too wide as well as too narrow, and the levels' depths err with it. The edges' error also passes into the formation energies of charged states, and of those with a shallow or localised carrier."]}, "run_times": {"this_property": ["Our DFT code, r²SCAN single point (10 atoms, 100 k-points): 6 s on 4 vCPUs (Intel Xeon).", "Our DFT code, HSE06 single point with band energies (10 atoms, 4×4×4 k-mesh, bands at 2 k-points): 18 s on 16 vCPUs (Intel Xeon).", "Our DFT code, r²SCAN single point with band energies (10 atoms, 6×6×6 k-mesh, bands at 4 k-points): 11 s on 4 vCPUs (Intel Xeon).", "Our DFT code, r²SCAN DFPT Γ-point phonons, permittivity and Born charges with their ground state (10 atoms, 100 k-points, further k-points of its own for the field's response): 15 s on 16 vCPUs (Intel Xeon).", "pydefect, finite-size charge corrections, 71 runs: 2 to 3 s each on 4 vCPUs, summing to 2.6 min.", "Its runs, timed or not, include those on the perfect crystal, and any on an element, but not those behind its hull of competing phases."]}}